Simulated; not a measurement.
{"formula": "BaCaS2", "space_group": "R-3m", "property": "effective masses", "method": {"name": "r²SCAN+rVV10 without spin–orbit coupling or phonons, as the bare bands' conductivity masses, averaged over each edge's carriers at 300 K", "program": "The DFT code and BoltzTraP2 26.3.1", "known_error": "In our tests against HSE06 with spin–orbit coupling, r²SCAN's mean masses were 8% off for the electrons of 12 semiconductors and 13% off for the holes of nine, which were mostly too light."}, "notes": ["A carrier's mass is the harmonic mean over directions.", "The distance to the next band is the least at one k-point, among the states within 0.1 eV of the edge.", "Coordinates of k are in the reciprocal axes of the conventional cell.", "The remaining notes are on the crystal's structure and ground state.", "The gap in r²SCAN+rVV10 is typically 20 to 30% too narrow, by our tests."], "structure": {"cell": {"a": 4.254, "c": 21.043}, "sites": [["Ba", "3a", 0, 0, 0], ["Ca", "3b", 0, 0, 0.5], ["S", "6c", 0, 0, 0.2408]], "relaxed_in": "r²SCAN+rVV10", "starting_structure": "a calculated one from the Alexandria database"}, "values": {"electron_mass_mₑ": 0.44, "electron_density_of_states_mass_mₑ": 1.1, "effective_density_of_conduction_states_at_300_K_per_cm3": 2.8e+19, "conduction_bottom_at": "zone-boundary point k = (0, 0.5, 1)", "distance_to_the_next_conduction_band_eV": 3.03, "hole_mass_mₑ": 0.9, "hole_masses_by_direction_mₑ": {"in the ab plane": 0.99, "along c": 0.76}, "hole_density_of_states_mass_mₑ": 0.9, "effective_density_of_valence_states_at_300_K_per_cm3": 2.1e+19, "valence_top_at": "Γ", "distance_to_the_next_valence_band_eV": 0.03}, "ground_state": {"method": "r²SCAN+rVV10", "program": "dft", "energy_above_hull_meV_per_atom": 50, "magnetic_order": "none"}, "run_times": {"this_property": ["r²SCAN+rVV10 single point with band energies, 6 runs (4 atoms, 108 k-points): from 7 s (bands at 58 k-points) to 10 s (bands at 320 k-points) on 4 vCPUs (AMD EPYC), summing to 49 s.", "BoltzTraP2, band interpolation and Boltzmann transport (4 atoms, 4 bands, 705 irreducible k-points): 40 s on 4 vCPUs (AMD EPYC).", "Together these used 5.9 vCPU-minutes."]}}